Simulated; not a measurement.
{"series": "dissociative adsorption, as the crystal changes (reaction: Si₂H₆(g) → Si₂H₅* + H*; face: (001)-2×1; cover of the other sites: none; site: the two atoms of one dimer; strain: strained by −3.0% in its plane)", "what_changes": "the crystal", "about": "These values are gathered from the members' own records, and the series may have further members that aren't given here. A pair of members is compared in the methods that have both. The methods disagree on it if two put it in opposite orders, each by more than any stated margin, and it's otherwise too close to tell if one is within that margin. Signs are counted likewise. A percentage is null where the mean size is within the margin. Agreement between methods doesn't show that they're right.", "quantities": [{"quantity": "the barrier from the lowest earlier minimum on the surface to the saddle, in eV", "methods_and_checks": ["Plane-wave PAW DFT on slabs in the DFT code, with no zero-point terms. A learned potential proposed the structures, r²SCAN+rVV10 converged them, and any other method is a single point on those. This sort of step missed our check against measurements. Against 3 measured activation energies of hydrides' and HCl's sticking on Si(001) and Ge(001), with zero-point terms added and the lowest of our mechanisms for each, r²SCAN+rVV10 was off by 0.33 eV on average (98% of their mean size), and too low in each. On the same structures the error was 0.26 eV (77%) in HSE06-D3(BJ), 0.21 eV (62%) in rev-vdW-DF2, 0.19 eV (57%) in RPBE. An apparent activation energy of sticking is only a rough measure of the saddle's energy from the gas. RPBE has no dispersion term, so can put a state that dispersion binds, as it does a large adsorbed molecule, far too high. The methods' agreement is therefore also counted without it."], "members": [{"member": "Ge, at the two atoms of one dimer (bare Ge and bare Ge)", "r²SCAN+rVV10": 0.51, "HSE06-D3(BJ)": 0.63, "rev-vdW-DF2": 0.56, "RPBE": 0.37}, {"member": "Si, at the two atoms of one dimer (bare Si and bare Si)", "r²SCAN+rVV10": 0.18, "HSE06-D3(BJ)": 0.22, "rev-vdW-DF2": 0.28, "RPBE": 0.25}], "agreement": {"margin": 0.03, "all methods but RPBE": {"on_each_member's_sign": {"agree": 2, "disagree": 0}, "on_each_pair's_order": {"agree": 1, "disagree": 0}}, "all methods": {"on_each_member's_sign": {"agree": 2, "disagree": 0}, "on_each_pair's_order": {"agree": 1, "disagree": 0}}, "HSE06-D3(BJ) against r²SCAN+rVV10": {"on_each_member's_sign": {"agree": 2, "disagree": 0}, "on_each_pair's_order": {"agree": 1, "disagree": 0}, "mean_difference": 0.08, "mean_absolute_difference_as_percent_of_the_mean_size": 23.2, "mean_absolute_difference_in_changes_between_members_as_percent_of_their_mean_size": 24.2}, "rev-vdW-DF2 against r²SCAN+rVV10": {"on_each_member's_sign": {"agree": 2, "disagree": 0}, "on_each_pair's_order": {"agree": 1, "disagree": 0}, "mean_difference": 0.075, "mean_absolute_difference_as_percent_of_the_mean_size": 21.7, "mean_absolute_difference_in_changes_between_members_as_percent_of_their_mean_size": 15.2}, "RPBE against r²SCAN+rVV10": {"on_each_member's_sign": {"agree": 2, "disagree": 0}, "on_each_pair's_order": {"agree": 1, "disagree": 0}, "mean_difference": -0.035, "mean_absolute_difference_as_percent_of_the_mean_size": 30.4, "mean_absolute_difference_in_changes_between_members_as_percent_of_their_mean_size": 63.6}}}, {"quantity": "the largest rise on the whole way from the reactants to the products, any desorption included, in eV", "methods_and_checks": ["Plane-wave PAW DFT on slabs in the DFT code, with no zero-point terms. A learned potential proposed the structures, r²SCAN+rVV10 converged them, and any other method is a single point on those. This sort of step missed our check against measurements. Against 3 measured activation energies of hydrides' and HCl's sticking on Si(001) and Ge(001), with zero-point terms added and the lowest of our mechanisms for each, r²SCAN+rVV10 was off by 0.33 eV on average (98% of their mean size), and too low in each. On the same structures the error was 0.26 eV (77%) in HSE06-D3(BJ), 0.21 eV (62%) in rev-vdW-DF2, 0.19 eV (57%) in RPBE. An apparent activation energy of sticking is only a rough measure of the saddle's energy from the gas. RPBE has no dispersion term, so can put a state that dispersion binds, as it does a large adsorbed molecule, far too high. The methods' agreement is therefore also counted without it."], "members": [{"member": "Ge, at the two atoms of one dimer (bare Ge and bare Ge)", "r²SCAN+rVV10": 0.51, "HSE06-D3(BJ)": 0.63, "rev-vdW-DF2": 0.56, "RPBE": 0.84}, {"member": "Si, at the two atoms of one dimer (bare Si and bare Si)", "r²SCAN+rVV10": 0.18, "HSE06-D3(BJ)": 0.22, "rev-vdW-DF2": 0.28, "RPBE": 0.37}], "agreement": {"margin": 0.03, "all methods but RPBE": {"on_each_member's_sign": {"agree": 2, "disagree": 0}, "on_each_pair's_order": {"agree": 1, "disagree": 0}}, "all methods": {"on_each_member's_sign": {"agree": 2, "disagree": 0}, "on_each_pair's_order": {"agree": 1, "disagree": 0}}, "HSE06-D3(BJ) against r²SCAN+rVV10": {"on_each_member's_sign": {"agree": 2, "disagree": 0}, "on_each_pair's_order": {"agree": 1, "disagree": 0}, "mean_difference": 0.08, "mean_absolute_difference_as_percent_of_the_mean_size": 23.2, "mean_absolute_difference_in_changes_between_members_as_percent_of_their_mean_size": 24.2}, "rev-vdW-DF2 against r²SCAN+rVV10": {"on_each_member's_sign": {"agree": 2, "disagree": 0}, "on_each_pair's_order": {"agree": 1, "disagree": 0}, "mean_difference": 0.075, "mean_absolute_difference_as_percent_of_the_mean_size": 21.7, "mean_absolute_difference_in_changes_between_members_as_percent_of_their_mean_size": 15.2}, "RPBE against r²SCAN+rVV10": {"on_each_member's_sign": {"agree": 2, "disagree": 0}, "on_each_pair's_order": {"agree": 1, "disagree": 0}, "mean_difference": 0.26, "mean_absolute_difference_as_percent_of_the_mean_size": 75.4, "mean_absolute_difference_in_changes_between_members_as_percent_of_their_mean_size": 42.4}}}, {"quantity": "the saddle's energy from the gas, in eV", "methods_and_checks": ["Plane-wave PAW DFT on slabs in the DFT code, with no zero-point terms. A learned potential proposed the structures, r²SCAN+rVV10 converged them, and any other method is a single point on those. This sort of step missed our check against measurements. Against 3 measured activation energies of hydrides' and HCl's sticking on Si(001) and Ge(001), with zero-point terms added and the lowest of our mechanisms for each, r²SCAN+rVV10 was off by 0.33 eV on average (98% of their mean size), and too low in each. On the same structures the error was 0.26 eV (77%) in HSE06-D3(BJ), 0.21 eV (62%) in rev-vdW-DF2, 0.19 eV (57%) in RPBE. An apparent activation energy of sticking is only a rough measure of the saddle's energy from the gas. RPBE has no dispersion term, so can put a state that dispersion binds, as it does a large adsorbed molecule, far too high. The methods' agreement is therefore also counted without it."], "members": [{"member": "Ge, at the two atoms of one dimer (bare Ge and bare Ge)", "r²SCAN+rVV10": -0.01, "HSE06-D3(BJ)": -0.14, "rev-vdW-DF2": 0.17, "RPBE": 0.84}, {"member": "Si, at the two atoms of one dimer (bare Si and bare Si)", "r²SCAN+rVV10": -0.45, "HSE06-D3(BJ)": -0.62, "rev-vdW-DF2": -0.32, "RPBE": 0.37}], "agreement": {"margin": 0.03, "all methods but RPBE": {"on_each_member's_sign": {"agree": 1, "disagree": 1}, "on_each_pair's_order": {"agree": 1, "disagree": 0}}, "all methods": {"on_each_member's_sign": {"agree": 0, "disagree": 2}, "on_each_pair's_order": {"agree": 1, "disagree": 0}}, "HSE06-D3(BJ) against r²SCAN+rVV10": {"on_each_member's_sign": {"agree": 1, "disagree": 0, "too_close_to_tell": 1}, "on_each_pair's_order": {"agree": 1, "disagree": 0}, "mean_difference": -0.15, "mean_absolute_difference_as_percent_of_the_mean_size": 65.2, "mean_absolute_difference_in_changes_between_members_as_percent_of_their_mean_size": 9.1}, "rev-vdW-DF2 against r²SCAN+rVV10": {"on_each_member's_sign": {"agree": 1, "disagree": 0, "too_close_to_tell": 1}, "on_each_pair's_order": {"agree": 1, "disagree": 0}, "mean_difference": 0.155, "mean_absolute_difference_as_percent_of_the_mean_size": 67.4, "mean_absolute_difference_in_changes_between_members_as_percent_of_their_mean_size": 11.4}, "RPBE against r²SCAN+rVV10": {"on_each_member's_sign": {"agree": 0, "disagree": 1, "too_close_to_tell": 1}, "on_each_pair's_order": {"agree": 1, "disagree": 0}, "mean_difference": 0.835, "mean_absolute_difference_as_percent_of_the_mean_size": 363.0, "mean_absolute_difference_in_changes_between_members_as_percent_of_their_mean_size": 6.8}}}, {"quantity": "the adsorption energy, in eV", "methods_and_checks": ["Plane-wave PAW DFT on slabs in the DFT code, with no zero-point terms. A learned potential proposed the structures, r²SCAN+rVV10 converged them, and any other method is a single point on those. This sort of step missed our check against measurements. Against 3 measured activation energies of hydrides' and HCl's sticking on Si(001) and Ge(001), with zero-point terms added and the lowest of our mechanisms for each, r²SCAN+rVV10 was off by 0.33 eV on average (98% of their mean size), and too low in each. On the same structures the error was 0.26 eV (77%) in HSE06-D3(BJ), 0.21 eV (62%) in rev-vdW-DF2, 0.19 eV (57%) in RPBE. An apparent activation energy of sticking is only a rough measure of the saddle's energy from the gas. RPBE has no dispersion term, so can put a state that dispersion binds, as it does a large adsorbed molecule, far too high. The methods' agreement is therefore also counted without it."], "members": [{"member": "Ge, at the two atoms of one dimer (bare Ge and bare Ge)", "r²SCAN+rVV10": -0.52, "HSE06-D3(BJ)": -0.76, "rev-vdW-DF2": -0.39, "RPBE": 0.47}, {"member": "Si, at the two atoms of one dimer (bare Si and bare Si)", "r²SCAN+rVV10": -0.62, "HSE06-D3(BJ)": -0.84, "rev-vdW-DF2": -0.6, "RPBE": 0.12}], "agreement": {"margin": 0.03, "all methods but RPBE": {"on_each_member's_sign": {"agree": 2, "disagree": 0}, "on_each_pair's_order": {"agree": 1, "disagree": 0}}, "all methods": {"on_each_member's_sign": {"agree": 0, "disagree": 2}, "on_each_pair's_order": {"agree": 1, "disagree": 0}}, "HSE06-D3(BJ) against r²SCAN+rVV10": {"on_each_member's_sign": {"agree": 2, "disagree": 0}, "on_each_pair's_order": {"agree": 1, "disagree": 0}, "mean_difference": -0.23, "mean_absolute_difference_as_percent_of_the_mean_size": 40.4, "mean_absolute_difference_in_changes_between_members_as_percent_of_their_mean_size": 20.0}, "rev-vdW-DF2 against r²SCAN+rVV10": {"on_each_member's_sign": {"agree": 2, "disagree": 0}, "on_each_pair's_order": {"agree": 1, "disagree": 0}, "mean_difference": 0.075, "mean_absolute_difference_as_percent_of_the_mean_size": 13.2, "mean_absolute_difference_in_changes_between_members_as_percent_of_their_mean_size": 110.0}, "RPBE against r²SCAN+rVV10": {"on_each_member's_sign": {"agree": 0, "disagree": 2}, "on_each_pair's_order": {"agree": 1, "disagree": 0}, "mean_difference": 0.865, "mean_absolute_difference_as_percent_of_the_mean_size": 151.8, "mean_absolute_difference_in_changes_between_members_as_percent_of_their_mean_size": 250.0}}}, {"quantity": "the reaction energy, in eV", "methods_and_checks": ["Plane-wave PAW DFT on slabs in the DFT code, with no zero-point terms. A learned potential proposed the structures, r²SCAN+rVV10 converged them, and any other method is a single point on those. This sort of step missed our check against measurements. Against 3 measured activation energies of hydrides' and HCl's sticking on Si(001) and Ge(001), with zero-point terms added and the lowest of our mechanisms for each, r²SCAN+rVV10 was off by 0.33 eV on average (98% of their mean size), and too low in each. On the same structures the error was 0.26 eV (77%) in HSE06-D3(BJ), 0.21 eV (62%) in rev-vdW-DF2, 0.19 eV (57%) in RPBE. An apparent activation energy of sticking is only a rough measure of the saddle's energy from the gas. RPBE has no dispersion term, so can put a state that dispersion binds, as it does a large adsorbed molecule, far too high. The methods' agreement is therefore also counted without it."], "members": [{"member": "Ge, at the two atoms of one dimer (bare Ge and bare Ge)", "r²SCAN+rVV10": -1.76, "HSE06-D3(BJ)": -1.93, "rev-vdW-DF2": -1.34, "RPBE": -0.64}, {"member": "Si, at the two atoms of one dimer (bare Si and bare Si)", "r²SCAN+rVV10": -2.53, "HSE06-D3(BJ)": -2.71, "rev-vdW-DF2": -2.3, "RPBE": -1.59}], "agreement": {"margin": 0.03, "all methods but RPBE": {"on_each_member's_sign": {"agree": 2, "disagree": 0}, "on_each_pair's_order": {"agree": 1, "disagree": 0}}, "all methods": {"on_each_member's_sign": {"agree": 2, "disagree": 0}, "on_each_pair's_order": {"agree": 1, "disagree": 0}}, "HSE06-D3(BJ) against r²SCAN+rVV10": {"on_each_member's_sign": {"agree": 2, "disagree": 0}, "on_each_pair's_order": {"agree": 1, "disagree": 0}, "mean_difference": -0.175, "mean_absolute_difference_as_percent_of_the_mean_size": 8.2, "mean_absolute_difference_in_changes_between_members_as_percent_of_their_mean_size": 1.3}, "rev-vdW-DF2 against r²SCAN+rVV10": {"on_each_member's_sign": {"agree": 2, "disagree": 0}, "on_each_pair's_order": {"agree": 1, "disagree": 0}, "mean_difference": 0.325, "mean_absolute_difference_as_percent_of_the_mean_size": 15.2, "mean_absolute_difference_in_changes_between_members_as_percent_of_their_mean_size": 24.7}, "RPBE against r²SCAN+rVV10": {"on_each_member's_sign": {"agree": 2, "disagree": 0}, "on_each_pair's_order": {"agree": 1, "disagree": 0}, "mean_difference": 1.03, "mean_absolute_difference_as_percent_of_the_mean_size": 48.0, "mean_absolute_difference_in_changes_between_members_as_percent_of_their_mean_size": 23.4}}}]}